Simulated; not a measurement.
{"formula": "Ge3N4", "space_group": "P6_3/m", "property": "a structure, formation energy and energy above competing phases from up to four learned potentials", "method": {"name": "a look by learned potentials, starting from the crystal as relaxed in r²SCAN", "program": "UPET 0.3.1; MACE 0.3.16; ASE 3.30", "run_in": "the learned potential PET-MAD", "as_run": ["Learned potentials relaxed the crystal again, with its symmetry kept, so the structure and all values here come from their relaxations and not from DFT's. They give no moments and no gap. This is PET-MAD's structure."], "in_general": "Up to four learned potentials, and not DFT, relax the crystal, its elements and its likeliest competing phases: PET-MAD 1.6 and PET-OMATPES, which learned r²SCAN, and PET-OMat and MACE-MPA-0, which learned PBE. The first that suits it gives the values. None has dispersion or tells magnetic orders apart. For nine in ten dense, nonmagnetic crystals, volume was within 1% of r²SCAN's, and energy above competing phases within 25 meV per atom. ASE relaxes each structure, and our own scripts compare their energies. A gas is taken as a solid, with a fixed correction to r²SCAN's gas in the potentials that learned that functional."}, "notes": ["potential | learned from | space group | volume (Å³ per atom) | formation energy (eV per atom) | height above the lowest mixture (meV per atom) | height above the formula's lowest other listed structure (meV per atom)", "Fixed settings of the potentials' relaxations of a crystal and its competing phases, unless a run says otherwise: BFGS moves the atoms and the cell together, in steps of up to 0.15 Å, until the forces are under 0.003 eV/Å or ten energies in a row lie within 0.04 meV per atom. It stops after 300 steps, or fewer in a cell of over 20 atoms, and has then settled only if its energy moved by under 2 meV per atom in the last fifth of those steps."], "structure": {"cell": {"a": 8.044, "c": 3.08}, "sites": [["Ge", "6h", 0.1714, 0.4063, 0.25], ["N", "2c", "1/3", "2/3", 0.25], ["N", "6h", 0.3306, 0.3028, 0.25]], "relaxed_in": "r²SCAN", "starting_structure": "a calculated one from the Materials Project"}, "values": {"volume_in_a_learned_potential_at_its_own_relaxed_structure_in_Å³_per_atom": 12.31, "formation_energy_in_a_learned_potential_at_its_own_relaxed_structures_in_eV_per_atom": -0.156, "energy_above_competing_phases_in_a_learned_potential_at_its_own_relaxed_structures_in_meV_per_atom": -147}, "notes_on_the_results": {"notes": ["Learned potentials relaxed the crystal again, with its symmetry kept, so the structure and all values here come from their relaxations and not from DFT's. They give no moments and no gap. This is PET-MAD's structure.", "Relaxed Ge₃N₄: space group P6_3/m, 14 atoms in the primitive cell, 12.31 Å³ per atom, 5.28 g/cm³", "{\"group\": \"P6_3/m\", \"cell\": {\"a\": 8.043, \"c\": 3.076}, \"sites\": [[\"Ge\", \"6h\", 0.1726, 0.4063, 0.25], [\"N\", \"2c\", \"1/3\", \"2/3\", 0.25], [\"N\", \"6h\", 0.3312, 0.3021, 0.25]]}", "Neighbours: Ge has 4 N (3 at 1.83 and 1 at 1.84 Å) [GeN₄ tetrahedron, angles 105 to 114°]. N1 has 3 Ge at 1.83 Å. N2 has 3 Ge (2 at 1.83 and 1 at 1.84 Å). The shortest Ge–Ge distance is 3.08 Å.", "PET-MAD | r²SCAN | P6_3/m | 12.31 | −0.156 | −147 | 1", "PET-OMATPES | r²SCAN | P6_3/m | 12.38 | −0.152 | −143 | −1", "PET-OMat | PBE | P6_3/m | 12.70 | −0.037 | −37 | 5", "MACE-MPA-0 | PBE | P6_3/m | 12.66 | −0.047 | −47 | 1", "Each potential's energies are on its own scale. It relaxed the elements too, and the listed phase that was likeliest to compete: one other structure of this formula. In PET-MAD the energy above these competing phases is −147 meV per atom, which is the height above the mixture. The crystal lies within 5 meV per atom of the lowest other listed structure in that potential, which counts as a tie.", "In each potential, the lowest mixture is 57% elemental N (based on a solid in space group Pa-3, relaxed from P2_13) and 43% elemental Ge (space group Fd-3m), by atoms. In each potential, the formula's lowest other listed structure is Ge₃N₄ (from the Materials Project, space group P31c).", "Relaxing the crystal took 8 steps in PET-MAD, 5 steps in PET-OMATPES (from PET-MAD's result), 10 steps in PET-OMat and 13 steps in MACE-MPA-0."]}, "run_times": {"this_calculation": ["The learned potentials MACE-MPA-0, PET-MAD, PET-OMat and PET-OMATPES, relaxation in each, 6 runs: from 20 s (8 atoms) to 43 s (28 atoms) on 4 vCPUs, summing to 2.9 min."]}}